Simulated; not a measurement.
{"compound": "HgI2", "formula": "HgI2", "g_per_mol": 454.4, "ligands_with_charges_guessed_from_their_bond_lengths": {"I": "[I-]"}, "crystal": "The start is a measured structure (at 200 K, Hostettler et al., 2002, doi:10.1107/S010876810201618X; COD 2103469). As it's used here, it's in I4_1/amd and is made of endless layers, with 8 HgI2 in a primitive cell.", "method": "Plane-wave PAW DFT in VASP 6.6.1, at 520 eV, without spin–orbit coupling. rev-vdW-DF2 relaxed the crystal, with its cell and in its starting symmetry unless a mode at Γ proved clearly unstable, and the free molecule. r²SCAN-D4, r²SCAN+rVV10 and, in all but the dearest crystals, PBE0-D4 are single points on those structures. The compound is taken to stay this crystal and to evaporate whole: melting, other crystal forms, the loss of a ligand and decomposition weren't calculated, so a value doesn't show that it can be sublimed. Each molecule is in a cube that keeps it over 9 Å from its images, with a dipole correction. The crystal's k-mesh is 2×2×2 for its energies, in a primitive cell of 9.0×9.0×13.8 Å. PBE0's exact exchange is cut off at 7 Å in both phases. No other size of molecule was tried in the vapour. Every method shares rev-vdW-DF2's harmonic vibrations. The crystal has no thermal expansion or disorder, which overstates the entropy of sublimation and the pressure. The gas is ideal, with one conformer and any mirror image. Above its melting point the real pressure is the liquid's, which is lower. The vibrations come from finite differences, of 0.007 Å in the gas and 0.007 Å in the crystal, in a cell of 96 atoms at one k-point, with Phonopy and no dipole–dipole correction. Imaginary modes count as real, and none as under 8 cm⁻¹.", "known_errors": ["In a check against measurements, rev-vdW-DF2 met our marks for enthalpies and temperatures, but missed our mark for changes between like compounds. They're mostly halides, carbonyls, cyclopentadienyls and β-diketonates, with no amide or alkoxide. Some vibrations, single points and gases' shapes were redone after its first scores.", "On 69 measured crystals the enthalpy's mean error was 13% in rev-vdW-DF2, 13% in r²SCAN-D4, 19% in r²SCAN+rVV10 and 11% in PBE0-D4, with biases of +8%, +3%, +17% and +3%. Part of that is the measurements', as two of one compound differ by 13% on average, in the 39 that have several. In rev-vdW-DF2 the change between 92 like pairs was off by 14 kJ/mol (81% of its mean size), with the right sign in 40 of the 53 changes of 10 kJ/mol or more.", "On 29, the kelvins at which a measured pressure is reached were off by 8%, 12%, 8% and 12%, in that order of methods, and the pressures by a mean 1.0, 1.6, 1.0 and 1.7 powers of ten. For the 16 metal-organics, hypothetical packings included, log10 of the calculated pressure over the measured one averaged +1.2, +1.9, +0.1 and +2.4, and 9 M(acac)3's entropies of sublimation were 12 to 20% too high, which r²SCAN+rVV10's high enthalpies offset.", "Hypothetical packings were off by 24% in 25 enthalpies and 15% in 6 temperatures, in rev-vdW-DF2. The worst temperature, ZrBr4's, was off by -44%.", "A second DFT program, our DFT code, repeated 44 early crystals' static energies on the same structures. It differed by a mean 1.5% in r²SCAN+rVV10, but was always lower in rev-vdW-DF2: by 4 to 7% for compounds with carbon, and by up to 18% for halides.", "In small crystals, 680 eV (six tested) or finer grids (five) moved the static energies by 0.6% at most. Another 3 Å on the least vacuum and the mesh's least repeat (eleven) moved them by up to 0.3%, or 2% in SbI3. A larger cell for the vibrations moved six crystals' entropies by up to 1.6%, and their lowest optical modes by up to 7%, but in 39 whose first cell had forces of over 0.04 eV/Å it moved the entropy by up to 6%, and in 17 of those a low mode by 10 to 58%. ", "For a random 30 early molecules of over 35 atoms, a longer search of the gas's shapes, from another seed, gained at most 0.6 kJ/mol (0.3% of the static energy). "], "spin": {"net_unpaired_electrons": "0", "about": "No other spin of the crystal's own molecule was calculated."}, "sublimation": [{"change": "HgI2, crystal → HgI2, gas", "static_energy_kJ_per_mol": {"rev-vdW-DF2": 86.2, "r²SCAN-D4": 76.0, "r²SCAN+rVV10": 87.3, "PBE0-D4": 98.2, "range": "22.2 kJ/mol, 26% of their mean size"}, "enthalpy_at_298_K_kJ_per_mol": {"rev-vdW-DF2": 82.6, "r²SCAN-D4": 72.4, "r²SCAN+rVV10": 83.6, "PBE0-D4": 94.5, "range": "22.1 kJ/mol, 27% of their mean size"}, "entropy_at_298_K_and_1_bar_J_per_mol_K": 152, "zero_point_change_kJ_per_mol": -0.8}, {"change": "2 HgI2, crystal → Hg2I4 (the dimer), gas", "static_energy_kJ_per_mol": {"rev-vdW-DF2": 146.6, "r²SCAN-D4": 124.9, "r²SCAN+rVV10": 143.6, "PBE0-D4": 166.1, "range": "41.2 kJ/mol, 28% of their mean size"}, "enthalpy_at_298_K_kJ_per_mol": {"rev-vdW-DF2": 141.6, "r²SCAN-D4": 119.9, "r²SCAN+rVV10": 138.6, "PBE0-D4": 161.0, "range": "41.1 kJ/mol, 29% of their mean size"}, "entropy_at_298_K_and_1_bar_J_per_mol_K": 213, "zero_point_change_kJ_per_mol": -1.3}], "vapour_pressure_over_the_crystal": {"°C": [25, 75, 125, 175], "log10_Pa": {"rev-vdW-DF2": [-1.5, 0.6, 2.1, 3.3], "r²SCAN-D4": [0.3, 2.1, 3.4, 4.5], "r²SCAN+rVV10": [-1.7, 0.4, 2.0, 3.2], "PBE0-D4": [-3.6, -1.2, 0.5, 1.9], "range": [3.9, 3.3, 2.9, 2.6]}, "K_at_which_it_is_133_Pa_(1_Torr)": {"rev-vdW-DF2": 399, "r²SCAN-D4": 350, "r²SCAN+rVV10": 405, "PBE0-D4": 458, "range": "108 K, 27% of their mean size"}, "share_of_the_molecules_there": {"HgI2": {"rev-vdW-DF2": 1.0, "r²SCAN-D4": 1.0, "r²SCAN+rVV10": 1.0, "PBE0-D4": 1.0}, "Hg2I4 (the dimer)": {"rev-vdW-DF2": 2.9e-05, "r²SCAN-D4": 0.00012, "r²SCAN+rVV10": 0.00012, "PBE0-D4": 3.8e-05}}}, "parts_of_the_first_static_energy_kJ_per_mol": {"the_D4_term_of_r²SCAN-D4": 30.2, "the_D4_term_of_PBE0-D4": 78.4}, "in_rev-vdW-DF2": {"crystal": {"density_g_per_cm3": 6.156, "lowest_optical_modes_at_Γ_cm-1": "15 17 17 17 18 18 19 19 20 20 22 24", "space_group": "I4_1/amd", "hall_symbol": "I 4bw 2bw -1bw", "cell_Å_and_degrees": [8.962, 8.962, 24.418, 90.0, 90.0, 90.0], "fractional_sites": "Hg 0.2458 0.5000 0.6854; I 0.2640 0.7640 0.7500; I 0.0000 0.5000 0.6124; I 0.5000 0.5000 0.6139"}, "gas": {"HgI2": {"search": "The learned potential OrbMol-v2 relaxed 16 shaken starts, with its groups turned and its ligands swung about the metal. DFT relaxed the shape that it has in the crystal's start, and the potential's lowest. They ended within 0.3 kJ/mol.", "net_unpaired_electrons": 0, "ligand_atoms_at_bonding_distance": "Hg has 2 I", "dipole_D": 0.0, "symmetry_within_0.3_Å": {"symmetry_number": 2}, "lowest_modes_cm-1": "49 49 147 220", "structure_Å": "Hg 0.000 0.000 0.000; I -1.358 -1.580 -1.556; I 1.358 1.580 1.556"}, "Hg2I4 (the dimer)": {"search": "The learned potential OrbMol-v2 relaxed 32 shaken starts, with its groups turned and its ligands swung about the metal. DFT relaxed the shape that it has in the crystal's start.", "net_unpaired_electrons": 0, "ligand_atoms_at_bonding_distance": "Hg has 2 I; Hg has 3 I", "dipole_D": 0.0, "symmetry_within_0.3_Å": {"symmetry_number": 2}, "lowest_modes_cm-1": "7 25 27 30 46 50 53 57 139 140 208 209", "structure_Å": "Hg 1.044 0.491 1.778; Hg -1.044 -0.491 -1.778; I 3.393 1.432 2.423; I 1.412 0.468 -1.584; I -3.393 -1.432 -2.423; I -1.412 -0.468 1.584"}}}, "run_times": ["rev-vdW-DF2 relaxation of a crystal and its cell in VASP (24 atoms): 417 s on 16 vCPUs (AMD EPYC).", "rev-vdW-DF2 force constants of a crystal by finite differences in VASP (96 atoms): 9,045 s on 16 vCPUs (Intel Xeon).", "phonons and free energies from the force constants, in Phonopy (24 atoms): 2 s on 4 vCPUs (Intel Xeon).", "single points on a crystal, up to r²SCAN+rVV10, in VASP (24 atoms): 319 s on 16 vCPUs (AMD EPYC).", "single points on a crystal, up to PBE0, in VASP (24 atoms): 3,679 s on 16 vCPUs (AMD EPYC).", "a search of a molecule's shapes, with the learned potential OrbMol-v2, 2 runs (3 to 6 atoms): 18 to 26 s each on 8 vCPUs (Intel Xeon).", "rev-vdW-DF2 relaxation of a molecule in VASP, 3 runs (3 to 6 atoms): 105 to 387 s each on 16 vCPUs (AMD EPYC, Intel Xeon).", "rev-vdW-DF2 force constants of a molecule by finite differences in VASP, 2 runs (3 to 6 atoms): 509 to 544 s each on 16 vCPUs (AMD EPYC, Intel Xeon).", "single points on a molecule, up to r²SCAN+rVV10, in VASP, 2 runs (3 to 6 atoms): 143 to 176 s each on 16 vCPUs (AMD EPYC).", "single points on a molecule, up to PBE0, in VASP, 2 runs (3 to 6 atoms): 65 to 89 s each on 16 vCPUs (Intel Xeon)."]}